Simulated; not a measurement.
{"formula": "RaEuZr2O6", "space_group": "P4/mmm", "property": "band gap", "method": {"name": "HSE06, without phonons or spin–orbit coupling", "program": "our DFT code", "known_error": "In our tests on three rock-salt chalcogenides of divalent europium, HSE06's gap was 1 to 1.5 eV narrower than the measured one, and we have no test on its other compounds."}, "notes": ["With divalent europium this gap depends on the code: VASP's is usually about 0.3 eV narrower than our DFT code's.", "HSE06 with spin–orbit coupling isn't set up here for magnets.", "Spin–orbit coupling, which is left out, may change this gap.", "The remaining notes are on the crystal's structure and ground state.", "Nearly all the compounds of Ra from which the hull is built are copies of like elements' compounds, so a missing competing phase is likelier than usual.", "r²SCAN can make the volume of a compound of divalent Eu 5% too small.", "r²SCAN puts europium's filled 4f states too high, so the real gap may be much wider than r²SCAN's.", "The ground state's two gaps alone don't show whether spin–orbit coupling has inverted the bands.", "r²SCAN can choose the wrong magnetic order, or give one to a crystal that really has none."], "caution": "The crystal's structure or ground state is in some doubt; see the notes after the results.", "structure": {"cell": {"a": 4.192, "c": 8.386}, "sites": [["Ra", "1a", 0, 0, 0], ["Eu", "1b", 0, 0, 0.5], ["Zr", "2h", 0.5, 0.5, 0.256], ["O", "1c", 0.5, 0.5, 0], ["O", "1d", 0.5, 0.5, 0.5], ["O", "4i", 0, 0.5, 0.2616]], "relaxed_in": "r²SCAN", "starting_structure": "a guess, made by putting other elements into another crystal's structure, with its cell estimated from like compounds, by learned potentials and a fit to DFT's volumes"}, "values": {"band_gap_eV": 2.34, "gap_type": "direct", "valence_top_at": "Γ", "conduction_bottom_at": "Γ", "least_direct_gap_eV": 2.34, "band_gap_with_spin_orbit_eV": null}, "ground_state": {"method": "r²SCAN", "program": "our DFT code", "energy_above_hull_meV_per_atom": 40, "band_gap_eV": 0.41, "band_gap_with_spin_orbit_eV": 0.1, "magnetic_order": "ferromagnetic", "kind_of_order_is_decided_in_this_method": false}, "notes_on_the_results": {"notes": ["Both edges belong to the majority spin.", "The remaining notes are on the crystal's structure and ground state.", "The magnetic order is undecided, since the lowest states are too close to rank with confidence."]}, "run_times": {"this_property": ["Our DFT code, HSE06 single point with band energies (10 atoms, 75 k-points, bands at 5 k-points, spin-polarised): 61 s on 16 vCPUs (Intel Xeon)."]}}